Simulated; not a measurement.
{"formula": "Y3PtGa3Sn2", "space_group": "P-62m", "property": "Mössbauer parameters", "of": {"nucleus": "119Sn"}, "method": {"name": "r²SCAN", "program": "dft", "known_error": "In our tests its isomer shifts missed 27 measured ones by 0.12 mm/s on average, and its splittings were typically a quarter off, and too large for tin(II)."}, "notes": ["The parameters are for atoms at rest. Velocities are for the γ ray of 23.87 keV. The splitting has the sign of eQVzz, for the excited level's tabulated quadrupole moment Q of −132 mb (Stone, IAEA, INDC(NDS)-0833, 2021).", "The isomer shift is against CaSnO₃ or SnO₂, from the density at the nucleus by a straight line that is fitted to the measured shifts of 27 sites. How well it ranks similar crystals hasn't been tested.", "Spin–orbit coupling is left out, which can move the gradients at and beside Pt and Sn. In our tests it moved some heavy elements' by next to nothing, and Bi's in Bi₂Se₃ by over half."], "values": {"sites": {"Sn": {"isomer_shift_mm_per_s": 1.89, "quadrupole_splitting_mm_per_s": 1.57, "Vzz_1e21_V_per_m2": -18.9, "asymmetry": 0, "Vzz_axis": "along c"}}}, "structure": {"cell": {"a": 7.3, "c": 4.323}, "sites": [["Y", "3f", 0.3914, 0, 0], ["Pt", "1a", 0, 0, 0], ["Ga", "3g", 0.7766, 0, 0.5], ["Sn", "2d", "1/3", "2/3", 0.5]], "relaxed_in": "r²SCAN", "starting_structure": "a calculated one from the Alexandria database"}, "ground_state": {"method": "r²SCAN", "program": "dft", "energy_above_hull_meV_per_atom": 87, "magnetic_order": "none"}, "notes_on_the_results": {"notes": ["By Löwdin's projections, Sn's valence shell holds 1.27 s and 3.00 p electrons, of which the p orbital along the axis of Vzz holds 1.16 electrons, and the two across it 0.92 each on average. These counts move charge from anions to cations, so they compare only between sites with like neighbours, and to about 0.03 electron. In our tests such counts followed large changes of a gradient, but not always those of about 10%. In a few test crystals an s electron was worth about +3.6 mm/s of shift, and a p electron −0.4."]}, "run_times": {"this_property": ["r²SCAN single point with electric field gradients (9 atoms, 2,299 k-points): 16 s on 16 vCPUs (Intel Xeon).", "r²SCAN single point with electric field gradients (9 atoms, 1,215 k-points): 35 s on 4 vCPUs (AMD EPYC).", "r²SCAN single point (9 atoms, 588 k-points): 28 s on 4 vCPUs (AMD EPYC).", "Together these used 8.5 vCPU-minutes."]}}